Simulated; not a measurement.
{"series": "La on B's site in different crystals", "what_changes": "the host, in order of its band gap", "about": "These values are gathered from the members' own records, and the series may have further members that aren't given here. A pair of members is compared in the methods that have both. The methods disagree on it if two put it in opposite orders, each by more than any stated margin, and it's otherwise too close to tell if one is within that margin. Signs are counted likewise. A percentage is null where the mean size is within the margin. Agreement between methods doesn't show that they're right.", "quantities": [{"quantity": "the donor level, at which it stops being positive, in eV below the conduction-band bottom", "methods_and_checks": ["Each member is one guest atom in a supercell at one k-point, corrected for the cell's size, and usually by a larger cell in r²SCAN, which in narrow gaps has four. With VASP its structures were searched for in PBEsol and relaxed in r²SCAN, with rVV10 where that is named. The hybrids HSE06 and DD-RSH-CAM, in our DFT code, start mainly from those and from each other's, and r²SCAN's levels are set against HSE06's band edges, so the three aren't independent. Spin–orbit coupling is left out. Where an element has several sites, members may be on different ones. A value that isn't settled is left out, and the members' own records have further doubts. On 104 measured levels r²SCAN was 14% of the gap off on average, which passed our mark. It missed on 3d metals on a site and in Ge. On 105 measured levels HSE06 was 13% of the gap off on average, which passed our mark. It missed on 3d metals on a site, on interstitials and in Ge. On 98 measured levels DD-RSH-CAM was 16% of the gap off on average, which passed our mark. It missed on 3d metals on a site, on interstitials, in Ge, on single acceptors, on interstitial hydrogen and on 3d metals. The tests of the method as it's run here weren't blind: the calculation, and our rules for which values count, were refined after results on those cases had been seen, though nothing was fitted to them. In earlier blind tests against measurement, all three passed our mark on hydrogen and missed it on single donors, and r²SCAN passed it on 3d metals and missed it on single acceptors. A level in the gap is never negative, so the tally of signs says nothing here."], "members": [{"member": "BAs (F-43m)", "r²SCAN": 1.4, "HSE06": 1.46, "DD-RSH-CAM": 1.45}, {"member": "BP (F-43m)", "r²SCAN": 1.31, "HSE06": 1.41, "DD-RSH-CAM": 1.41}, {"member": "Al7BN8 (Cm)", "note": "It rests on a trapped carrier's orbital in r²SCAN. It isn't settled in HSE06.", "r²SCAN": 4.59, "DD-RSH-CAM": 5.2}, {"member": "BN (P6_3/mmc)", "r²SCAN+rVV10": 4.52, "HSE06": 4.74, "DD-RSH-CAM": 5.25}, {"member": "BN (F-43m)", "r²SCAN": 4.56, "HSE06": 4.97, "DD-RSH-CAM": 5.38}], "agreement": {"margin": 0.05, "all methods": {"on_each_member's_sign": {"agree": 5, "disagree": 0}, "on_each_pair's_order": {"agree": 7, "disagree": 0, "too_close_to_tell": 2}}, "r²SCAN against DD-RSH-CAM": {"on_each_member's_sign": {"agree": 4, "disagree": 0}, "on_each_pair's_order": {"agree": 4, "disagree": 0, "too_close_to_tell": 2}, "mean_difference": -0.395, "mean_absolute_difference_as_percent_of_the_mean_size": 11.8, "mean_absolute_difference_in_changes_between_members_as_percent_of_their_mean_size": 18.0}, "HSE06 against DD-RSH-CAM": {"on_each_member's_sign": {"agree": 4, "disagree": 0}, "on_each_pair's_order": {"agree": 5, "disagree": 0, "too_close_to_tell": 1}, "mean_difference": -0.227, "mean_absolute_difference_as_percent_of_the_mean_size": 6.9, "mean_absolute_difference_in_changes_between_members_as_percent_of_their_mean_size": 12.5}}}, {"quantity": "formation energy from the elements at 0 K, with the Fermi level in mid-gap, in eV", "methods_and_checks": ["The guest comes from its element at 0 K, and any atom that it replaces returns to its own, so no compound limits their chemical potentials. The Fermi level is in the middle of HSE06's gap, and each method has its own lowest charge there. The elements have r²SCAN's structures and magnetic orders in each method, but for weak moments and moves worth under 0.05 eV, and any change that r²SCAN found in a larger supercell is added in each. Unless it's noted otherwise, the r²SCAN and rev-vdW-DF2 values are VASP's, shifted by our DFT code's difference from it on single points in r²SCAN. The HSE06 value comes from the same code and supercells as its levels, with no dispersion forces. The rev-vdW-DF2 value comes from single points in VASP on r²SCAN's structures and spins, at each charge within 0.5 eV of the lowest in r²SCAN. HSE06's and rev-vdW-DF2's formation energies haven't been checked against measurements."], "members": [{"member": "BAs (F-43m)", "note": "HSE06's value rests on elemental La, and a hybrid is poorly suited to a metal with partly filled d bands.", "r²SCAN": 5.25, "HSE06": 5.19, "rev-vdW-DF2": 5.06}, {"member": "BP (F-43m)", "note": "HSE06's value rests on elemental La, and a hybrid is poorly suited to a metal with partly filled d bands.", "r²SCAN": 6.86, "HSE06": 6.76, "rev-vdW-DF2": 6.57}, {"member": "Al7BN8 (Cm)", "r²SCAN": -0.74, "rev-vdW-DF2": -0.32}, {"member": "BN (P6_3/mmc)", "note": "HSE06's value rests on elemental La, and a hybrid is poorly suited to a metal with partly filled d bands.", "r²SCAN+rVV10": 3.93, "HSE06": 4.46, "rev-vdW-DF2": 3.98}, {"member": "BN (F-43m)", "note": "HSE06's value rests on elemental La, and a hybrid is poorly suited to a metal with partly filled d bands.", "r²SCAN": 14.14, "HSE06": 13.89, "rev-vdW-DF2": 13.91}], "agreement": {"margin": 0.1, "all methods": {"on_each_member's_sign": {"agree": 5, "disagree": 0}, "on_each_pair's_order": {"agree": 9, "disagree": 0}}, "r²SCAN against rev-vdW-DF2": {"on_each_member's_sign": {"agree": 4, "disagree": 0}, "on_each_pair's_order": {"agree": 6, "disagree": 0}, "mean_difference": 0.0725, "mean_absolute_difference_as_percent_of_the_mean_size": 4.4, "mean_absolute_difference_in_changes_between_members_as_percent_of_their_mean_size": 4.9}, "HSE06 against rev-vdW-DF2": {"on_each_member's_sign": {"agree": 4, "disagree": 0}, "on_each_pair's_order": {"agree": 6, "disagree": 0}, "mean_difference": 0.195, "mean_absolute_difference_as_percent_of_the_mean_size": 2.8, "mean_absolute_difference_in_changes_between_members_as_percent_of_their_mean_size": 5.0}}}]}